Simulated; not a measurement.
{"formula": "Hf2Au2Al", "space_group": "Cmmm", "property": "relaxed structure and formation energy", "method": {"name": "r²SCAN", "program": "our DFT code", "known_error": "On alloys and other crystals with few anions or none in our tests, it missed measured formation enthalpies by 0.05 eV per atom and volumes by 1.5% on average. Its competing phases and elements may have used any of our builds. Put on one zero, their energies agreed within 0.13 meV per atom in nine of ten, but about one magnetic run in fifty ended in another state."}, "notes": ["A learned potential took the relaxation's first steps, and DFT finished it. No distortion of lower symmetry was looked for, except any that an order of spins or orbitals brings, so the crystal may be unstable against one.", "The values with spin–orbit coupling rest on a further run, with no atom moved. All the others leave it out. In our tests on six compounds, our DFT code and VASP differed by 0.01 eV per atom on average in the coupling's effect on the formation energy.", "The hull is built from a list of measured and predicted phases of these elements, in the same method. Most of those were relaxed by a learned potential and then loosely by DFT, which in a few left the potential's cell as it was.", "In our tests the cohesive energies of 22 transition metals missed by 0.4 eV per atom on average, and a compound carries its elements' errors in proportion.", "The states at the Fermi level are averaged over about 0.1 eV.", "The formation energy is relative to hcp Hf, fcc Au and fcc Al.", "Our list of phases has no other structure of this formula, so none was compared."], "values": {"formation_energy_eV_per_atom": -0.501, "energy_above_hull_meV_per_atom": 108, "cohesive_energy_eV_per_atom": 5.13, "band_gap_eV": 0.0, "states_at_fermi_level_per_eV_per_atom": 0.58, "unenhanced_sommerfeld_coefficient_mJ_per_K2_per_mol_of_atoms": 1.37, "density_g_per_cm3": 13.89, "volume_Å3_per_atom": 18.6, "magnetic_order": "none", "formation_energy_with_spin_orbit_eV_per_atom": -0.532, "band_gap_with_spin_orbit_eV": 0.0, "states_at_fermi_level_with_spin_orbit_per_eV_per_atom": 0.56, "dimensions_of_bonding": 3, "is_polar": false, "nearest_neighbours_Å": {"Au–Al": 2.61, "Hf–Au": 2.9}, "neighbours": {"Hf": "6 Au (4 at 2.90 and 2 at 3.10 Å), 3 Hf (2 at 3.06 and 1 at 3.08 Å) and 4 Al at 3.10 Å", "Au": "1 Al at 2.61 Å, 4 Au (2 at 2.75 and 2 at 3.06 Å) and 6 Hf (4 at 2.90 and 2 at 3.10 Å)", "Al": "2 Au at 2.61 Å (180° apart), 2 Al at 3.06 Å and 8 Hf at 3.10 Å [cuboctahedron]"}, "lowest_mixture_of_other_formulas": [{"formula": "HfAuAl", "space_group": "P-62m", "share_of_atoms": 0.6, "formation_energy_eV_per_atom": -0.626, "structure_is_from": "our own calculations"}, {"formula": "HfAu", "space_group": "P4/nmm", "share_of_atoms": 0.4, "formation_energy_eV_per_atom": -0.584, "structure_is_from": "the Materials Project"}], "energy_above_that_mixture_meV_per_atom": 108}, "structure": {"cell": {"a": 4.443, "b": 13.687, "c": 3.058}, "sites": [["Hf", "4i", 0, 0.1123, 0], ["Au", "4j", 0, 0.3094, 0.5], ["Al", "2c", 0.5, 0, 0.5]], "relaxed_in": "r²SCAN", "before_relaxation": {"source": "a calculated one from the Alexandria database", "space_group": "Cmmm", "cell": {"a": 4.477, "b": 13.821, "c": 3.056}, "sites": [["Hf", "4i", 0, 0.1118, 0], ["Au", "4j", 0, 0.3096, 0.5], ["Al", "2c", 0.5, 0, 0.5]]}}, "notes_on_the_results": {"notes": ["No lower state came from starting with parallel or opposed spins."]}, "run_times": {"relaxation_and_ground_state": ["The learned potential PET-MAD, first guess at the structure, which DFT may not use (5 atoms): 14 s on 4 vCPUs (AMD EPYC).", "Our DFT code, r²SCAN single point, 10 runs: from 8 s (5 atoms, 96 k-points, spin-polarised) to 57 s (10 atoms, 192 k-points, spin-polarised, light settings) on 4 vCPUs (Intel Xeon), summing to 3.9 min.", "Our DFT code, r²SCAN single point, 2 runs (10 atoms, spin-polarised, light settings): 9 s (192 k-points) and 10 s (168 k-points) on 16 vCPUs (AMD EPYC).", "Our DFT code, r²SCAN relaxation (5 atoms, 384 k-points, 5 steps): 14 s on 4 vCPUs (Intel Xeon).", "Our DFT code, r²SCAN single point with band energies (5 atoms, 432 k-points, bands at 382 k-points): 48 s on 4 vCPUs (Intel Xeon).", "Our DFT code, r²SCAN single point with density of states (5 atoms, 256 k-points, 2,048-point k-mesh for the density of states): 24 s on 4 vCPUs (Intel Xeon).", "Our DFT code, r²SCAN+SOC single point with density of states (5 atoms, 256 k-points, 2,048-point k-mesh for the density of states): 22 s on 16 vCPUs (Intel Xeon).", "Together these used 33 vCPU-minutes."]}}